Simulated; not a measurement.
{"material": "Ca₀.₅Pb₀.₅Sn₀.₇₅Ti₀.₂₅O₃/KTa₀.₇₅Nb₀.₂₅O₃ on KTa₀.₇₅Nb₀.₂₅O₃(001)", "family": "junctions of perovskite oxides", "design": {"substrate": "KTa0.75Nb0.25O3", "face": "001", "first": "Ca0.5Pb0.5Sn0.75Ti0.25O3", "second": "KTa0.75Nb0.25O3"}, "junction": "Ca₀.₅Pb₀.₅Sn₀.₇₅Ti₀.₂₅O₃/KTa₀.₇₅Nb₀.₂₅O₃ on KTa₀.₇₅Nb₀.₂₅O₃(001)", "structure": "perovskite", "substrate": "KTa₀.₇₅Nb₀.₂₅O₃", "face": "(001)", "method": {"program": "dft", "version": "0.2.0 for most permittivities and relaxations of superlattices", "settings": "PAW at 520 eV. Each layer is relaxed in r²SCAN as a strained bulk crystal. Its band edges are those of a dielectric-dependent hybrid, which is PBE0 with its share of exact exchange set once to the inverse of the layer's electronic permittivity in r²SCAN. r²SCAN adds the shifts from a finer k-mesh and from spin–orbit coupling. The potentials at the atoms of an r²SCAN superlattice line up the two layers, whose middles are held while the interfaces relax, and the barriers are the mean of its two interfaces'."}, "check_against_measurements": {"summary": "The barrier for holes was compared with five measured junctions (Schafranek et al., 2011; Treske et al., 2015; Baniecki et al., 2017; Kim et al., 2019; Hoffmann et al., 2026), which are too few for a verdict. Two of the five are photoemission values that their authors think 0.3 and 0.4 eV too small, and two more junctions were left out since laboratories disagree. Its mean error was 0.58 eV in a value, more than the measured values' mean size of 0.34 eV, and 0.43 eV in a change between two junctions, which beats predicting no change (0.73 eV) only through one of the five. Two barriers calculated as 1.1 eV were measured as 0.16 and 0.30 eV, and one calculated as −0.54 eV as 0.15 eV. HSE06, which hadn't been chosen beforehand, did better on the same five, with 0.37 eV in a value and 0.16 eV in a change. The barrier for electrons did worse than predicting no change, with a mean error of 1.2 eV on six junctions, whose values were derived from valence offsets and gaps, or from tunnelling fits that their authors call underestimates (Kim et al., 2017 and 2019; Cho et al., 2021). Alloys and the gaps are unchecked.", "properties": {"barrier for holes": {"bar": "missed, with too few cases, an error in a change of 0.43 eV, against a bar of 0.35 and 0.73 for predicting no change, and an error in a value of 0.58 eV, against a bar of 0.17", "least_change_taken_as_resolved": "0.75 eV"}}, "failed": {"barrier for electrons": "an error in a change of 0.83 eV, against a bar of 0.13 and 0.27 for predicting no change"}}, "warnings": "An alloy is one small ordered cell, the interfaces are undoped, and the atoms don't vibrate. Whether a layer could be grown, or would relax its strain, separate or take another structure, is untested. Each bulk layer keeps a centre of inversion, so a ferroelectric is calculated unpolarised. The superlattice's free planes can polarise. In five junctions with a titanate, barring their moves in the plane changed the r²SCAN line-up by up to 0.05 eV. Relaxed in the DFT code's r²SCAN, eleven alloys' lattice constants lay from 0.1% below to 0.8% above the interpolated ones, so an alloy's strains can be out by that much. Two B cations in equal amounts are in rock-salt order, whose gap may be far from a random alloy's. The layers share an AO plane at one interface and a BO₂ plane at the other, and the barriers are the mean of the two. Those planes leave no charge even where the cations' valences differ, so any electron gas is left out.", "definitions": "The barrier for electrons is the second layer's conduction edge less the first's, and that for holes is the first's valence edge less the second's. Of the four methods, the last is the result, and the only one that the check against measurements speaks of. The substrate only sets the lattice in the plane. Strain is positive under tension, against a lattice that in an alloy is interpolated linearly between calculated ones.", "barriers_from_the_first_layer_into_the_second_eV": {"r²SCAN": {"electrons": -1.017, "holes": 0.656}, "HSE06": {"electrons": -1.205, "holes": 0.877}, "dielectric-dependent hybrid": {"electrons": -1.169, "holes": 0.822}, "that hybrid with spin–orbit coupling": {"electrons": -1.152, "holes": 0.829}}, "calculated_alignment": "staggered (type II)", "layers": [{"material": "Ca₀.₅Pb₀.₅Sn₀.₇₅Ti₀.₂₅O₃", "is_an_ordered_model_of_an_alloy": true, "strains_along_the_cell_vectors_in_the_plane_percent": [0.32, 0.32], "principal_strains_in_the_plane_percent": [0.32, 0.32], "strain_along_the_growth_percent": -0.28, "mean_bonds_A": {"Sn–O": 2.063, "Ti–O": 1.981}, "mean_B_O_B_angles_degrees": {"in the plane": 155.4, "across the plane": 153.7}, "electronic_permittivity_r2scan": 5.05, "share_of_exact_exchange": 0.198, "orbitals_of_the_edges_r2scan": {"valence": {"O 2p": 0.696, "Sn 5p": 0.006, "Pb 6s": 0.287, "Pb 6p": 0.006}, "conduction": {"O 2s": 0.046, "O 2p": 0.071, "Sn 5s": 0.01, "Sn 5p": 0.049, "Ti 3d": 0.719, "Ca 4s": 0.014, "Pb 6p": 0.089}}, "gap_eV": {"r²SCAN": 2.657, "HSE06": 3.548, "dielectric-dependent hybrid": 3.848, "that hybrid with spin–orbit coupling": 3.773}, "structure_before_relaxing_A": {"symbols": ["O", "O", "O", "O", "O", "O", "O", "O", "O", "O", "O", "O", "Sn", "Sn", "Sn", "Ti", "Ca", "Pb", "Ca", "Pb"], "cell": [[5.645, 0.0, 0.0], [0.0, 5.645, 0.0], [0.0, 0.0, 7.942765]], "positions": [[1.270125, 1.552375, -0.198564], [4.092625, 1.270125, 0.198564], [1.552375, 4.374875, -0.198564], [4.374875, 4.092625, 0.198564], [0.282258, 0.0, 1.985691], [2.540242, 2.8225, 1.985691], [1.270125, 1.552375, 4.169946], [4.092625, 1.270125, 3.772819], [1.552375, 4.374875, 4.169946], [4.374875, 4.092625, 3.772819], [-0.282258, 0.0, 5.957074], [3.104758, 2.8225, 5.957074], [0.0, 0.0, 0.0], [2.8225, 2.8225, 0.0], [0.0, 0.0, 3.971383], [2.8225, 2.8225, 3.971383], [2.8225, 0.0, 1.985691], [0.0, 2.8225, 1.985691], [2.8225, 0.0, 5.957074], [0.0, 2.8225, 5.957074]]}, "structure_after_relaxing_A": {"symbols": ["O", "O", "O", "O", "O", "O", "O", "O", "O", "O", "O", "O", "Sn", "Sn", "Sn", "Ti", "Ca", "Pb", "Ca", "Pb"], "cell": [[5.645, 0.0, 0.0], [0.0, 5.645, 0.0], [0.05469, 0.018827, 7.935653]], "positions": [[1.28448, 1.607422, 7.576832], [3.984662, 1.168328, 0.400496], [1.715028, 4.495499, 7.535157], [4.41521, 4.056405, 0.358821], [0.54545, -0.015165, 1.986298], [2.476866, 2.993872, 2.04517], [1.352745, 1.571334, 4.260205], [4.03402, 1.259028, 3.628328], [1.66567, 4.404799, 4.307325], [4.346944, 4.092494, 3.675448], [5.15424, 0.033993, 5.949355], [3.222824, 2.669955, 5.890482], [0.0, -0.0, -0.0], [2.8225, 2.8225, 0.0], [0.027345, 0.009414, 3.967826], [2.849845, 2.831914, 3.967826], [2.890894, -0.213476, 2.04767], [-0.057433, 2.726275, 2.030016], [2.808796, 0.232303, 5.887983], [0.112122, 2.937552, 5.905637]]}}, {"material": "KTa₀.₇₅Nb₀.₂₅O₃", "is_an_ordered_model_of_an_alloy": true, "strains_along_the_cell_vectors_in_the_plane_percent": [0.0, 0.0], "principal_strains_in_the_plane_percent": [0.0, 0.0], "strain_along_the_growth_percent": -0.0, "mean_bonds_A": {"Ta–O": 1.995, "Nb–O": 1.997}, "mean_B_O_B_angles_degrees": {"in the plane": 180.0, "across the plane": 180.0}, "electronic_permittivity_r2scan": 5.11, "share_of_exact_exchange": 0.196, "orbitals_of_the_edges_r2scan": {"valence": {"O 2p": 1.0}, "conduction": {"Ta 5d": 0.439, "Nb 4d": 0.555}}, "gap_eV": {"r²SCAN": 2.296, "HSE06": 3.22, "dielectric-dependent hybrid": 3.5, "that hybrid with spin–orbit coupling": 3.45}, "structure_before_relaxing_A": {"symbols": ["O", "O", "O", "O", "O", "O", "O", "O", "O", "O", "O", "O", "Ta", "Ta", "Ta", "Nb", "K", "K", "K", "K"], "cell": [[5.645, 0.0, 0.0], [0.0, 5.645, 0.0], [0.0, 0.0, 7.983]], "positions": [[1.270125, 1.552375, -0.199581], [4.092625, 1.270125, 0.199581], [1.552375, 4.374875, -0.199581], [4.374875, 4.092625, 0.199581], [0.282242, 0.0, 1.99575], [2.540258, 2.8225, 1.99575], [1.270125, 1.552375, 4.191081], [4.092625, 1.270125, 3.791919], [1.552375, 4.374875, 4.191081], [4.374875, 4.092625, 3.791919], [-0.282242, 0.0, 5.98725], [3.104742, 2.8225, 5.98725], [0.0, 0.0, 0.0], [2.8225, 2.8225, 0.0], [0.0, 0.0, 3.9915], [2.8225, 2.8225, 3.9915], [2.8225, 0.0, 1.99575], [0.0, 2.8225, 1.99575], [2.8225, 0.0, 5.98725], [0.0, 2.8225, 5.98725]]}, "structure_after_relaxing_A": {"symbols": ["O", "O", "O", "O", "O", "O", "O", "O", "O", "O", "O", "O", "Ta", "Ta", "Ta", "Nb", "K", "K", "K", "K"], "cell": [[5.645, 0.0, 0.0], [0.0, 5.645, 0.0], [8.2e-05, 0.000202, 7.982771]], "positions": [[1.411265, 1.411433, 7.982654], [4.23375, 1.41106, 0.000147], [1.411332, 4.234142, 7.982624], [4.233817, 4.233769, 0.000117], [0.000167, -7.1e-05, 1.995655], [2.822331, 2.822448, 1.99424], [1.410139, 1.410206, 3.991533], [4.235041, 1.410151, 3.991252], [1.41004, 4.235051, 3.991519], [4.234943, 4.234996, 3.991238], [5.644915, 0.000273, 5.987116], [2.82275, 2.822755, 5.988531], [0.0, 0.0, 0.0], [2.8225, 2.8225, 0.0], [4.1e-05, 0.000101, 3.991386], [2.822541, 2.822601, 3.991386], [2.822458, -5.5e-05, 1.998887], [-1.6e-05, 2.822466, 1.998804], [2.822624, 0.000258, 5.983884], [9.8e-05, 2.822736, 5.983967]]}}], "superlattice": {"thicknesses_A": {"Ca₀.₅Pb₀.₅Sn₀.₇₅Ti₀.₂₅O₃": 21.8, "KTa₀.₇₅Nb₀.₂₅O₃": 25.9}, "atoms_held": [1, 3, 6, 8, 11, 14, 17, 20, 23, 26, 29, 31, 34, 36, 39, 42, 45, 48, 51, 53, 56, 59, 63, 66, 70, 73, 76, 79, 82, 85, 89, 92, 95, 98, 102, 105, 108, 111, 115, 118], "structure_before_relaxing_A": {"symbols": ["O", "O", "O", "O", "O", "O", "O", "O", "O", "O", "O", "O", "O", "O", "O", "O", "O", "O", "O", "O", "O", "O", "O", "O", "O", "O", "O", "O", "O", "O", "O", "O", "O", "Sn", "Sn", "Sn", "Sn", "Sn", "Sn", "Sn", "Sn", "Ti", "Ti", "Ti", "Ca", "Ca", "Ca", "Pb", "Pb", "Pb", "Ca", "Ca", "Pb", "Pb", "Pb", "O", "O", "O", "O", "O", "O", "O", "O", "O", "O", "O", "O", "O", "O", "O", "O", "O", "O", "O", "O", "O", "O", "O", "O", "O", "O", "O", "O", "O", "O", "O", "O", "O", "O", "O", "O", "O", "O", "O", "Ta", "Ta", "Ta", "Ta", "Ta", "Ta", "Ta", "Ta", "Ta", "Ta", "Nb", "Nb", "Nb", "K", "K", "K", "K", "K", "K", "K", "K", "K", "K", "K", "K", "K"], "cell": [[5.645, 0.0, 0.0], [0.0, 5.645, 0.0], [0.150664, 0.052431, 47.767052]], "positions": [[1.380454, 1.641026, 47.408231], [1.28448, 1.607422, 7.576832], [1.33917, 1.626249, 15.512485], [4.039352, 1.187155, 8.336149], [4.094042, 1.205982, 16.271802], [1.811002, 4.529103, 47.366556], [1.715028, 4.495499, 7.535157], [1.769718, 4.514326, 15.47081], [4.4699, 4.075232, 8.294474], [4.52459, 4.094059, 16.230127], [0.54545, 5.629835, 1.986298], [0.60014, 5.648662, 9.921951], [0.65483, 0.022489, 17.857604], [2.476866, 2.993872, 2.04517], [2.531556, 3.012699, 9.980823], [2.586246, 3.031526, 17.916476], [1.352745, 1.571334, 4.260205], [1.407435, 1.590161, 12.195858], [1.462125, 1.608988, 20.131511], [4.03402, 1.259028, 3.628328], [4.08871, 1.277855, 11.563981], [4.1434, 1.296682, 19.499634], [1.66567, 4.404799, 4.307325], [1.72036, 4.423626, 12.242978], [1.77505, 4.442453, 20.178631], [4.346944, 4.092494, 3.675448], [4.401634, 4.111321, 11.611101], [4.456324, 4.130148, 19.546754], [5.15424, 0.033993, 5.949355], [5.20893, 0.05282, 13.885008], [3.222824, 2.669955, 5.890482], [3.277514, 2.688782, 13.826135], [3.332204, 2.707609, 21.761788], [0.0, -0.0, 0.0], [0.05469, 0.018827, 7.935653], [0.10938, 0.037654, 15.871306], [2.87719, 2.841327, 7.935653], [2.93188, 2.860154, 15.871306], [0.027345, 0.009414, 3.967826], [0.082035, 0.028241, 11.903479], [0.136725, 0.047068, 19.839132], [2.849845, 2.831914, 3.967826], [2.904535, 2.850741, 11.903479], [2.959225, 2.869568, 19.839132], [2.890894, 5.431524, 2.04767], [2.945584, 5.450351, 9.983323], [3.000274, 5.469178, 17.918976], [5.587567, 2.726275, 2.030016], [5.642257, 2.745102, 9.965669], [5.696947, 2.763929, 17.901322], [2.808796, 0.232303, 5.887983], [2.863486, 0.25113, 13.823636], [0.112122, 2.937552, 5.905637], [0.166812, 2.956379, 13.84129], [0.221502, 2.975206, 21.776943], [1.561601, 1.463056, 23.818621], [1.561683, 1.463258, 31.801392], [1.561765, 1.46346, 39.784163], [4.384168, 1.462885, 23.818885], [4.38425, 1.463087, 31.801656], [4.384332, 1.463289, 39.784427], [4.23375, 1.41106, 0.000147], [1.561668, 4.285765, 23.818591], [1.56175, 4.285967, 31.801362], [1.561832, 4.286169, 39.784133], [4.384235, 4.285594, 23.818855], [4.384317, 4.285796, 31.801626], [4.384399, 4.285998, 39.784397], [4.233817, 4.233769, 0.000117], [0.150585, 0.051754, 25.814393], [0.150667, 0.051956, 33.797164], [0.150749, 0.052158, 41.779935], [2.972749, 2.874273, 25.812978], [2.972831, 2.874475, 33.795749], [2.972913, 2.874677, 41.77852], [1.560557, 1.462031, 27.810271], [1.560639, 1.462233, 35.793042], [1.560721, 1.462435, 43.775813], [4.385459, 1.461976, 27.80999], [4.385541, 1.462178, 35.792761], [4.385623, 1.46238, 43.775532], [1.560458, 4.286876, 27.810257], [1.56054, 4.287078, 35.793028], [1.560622, 4.28728, 43.775799], [4.385361, 4.286821, 27.809976], [4.385443, 4.287023, 35.792747], [4.385525, 4.287225, 43.775518], [0.150251, 0.051896, 21.823083], [0.150333, 0.052098, 29.805854], [0.150415, 0.0523, 37.788625], [0.150497, 0.052502, 45.771396], [2.973168, 2.87458, 29.807269], [2.97325, 2.874782, 37.79004], [2.973332, 2.874984, 45.772811], [0.150418, 0.051825, 23.818738], [0.1505, 0.052027, 31.801509], [0.150582, 0.052229, 39.78428], [2.972918, 2.874325, 23.818738], [2.973, 2.874527, 31.801509], [2.973082, 2.874729, 39.78428], [2.8225, 2.8225, -0.0], [0.150459, 0.051926, 27.810124], [0.150541, 0.052128, 35.792895], [0.150623, 0.05233, 43.775666], [2.972959, 2.874426, 27.810124], [2.973041, 2.874628, 35.792895], [2.973123, 2.87483, 43.775666], [2.972876, 0.05177, 25.817625], [2.972958, 0.051972, 33.800396], [2.97304, 0.052174, 41.783167], [0.150402, 2.874291, 25.817542], [0.150484, 2.874493, 33.800313], [0.150566, 2.874695, 41.783084], [2.97296, 0.051881, 21.819851], [2.973042, 0.052083, 29.802622], [2.973124, 0.052285, 37.785393], [2.973206, 0.052487, 45.768164], [0.150516, 2.874561, 29.802705], [0.150598, 2.874763, 37.785476], [0.15068, 2.874965, 45.768247]]}, "structure_after_relaxing_A": {"symbols": ["O", "O", "O", "O", "O", "O", "O", "O", "O", "O", "O", "O", "O", "O", "O", "O", "O", "O", "O", "O", "O", "O", "O", "O", "O", "O", "O", "O", "O", "O", "O", "O", "O", "Sn", "Sn", "Sn", "Sn", "Sn", "Sn", "Sn", "Sn", "Ti", "Ti", "Ti", "Ca", "Ca", "Ca", "Pb", "Pb", "Pb", "Ca", "Ca", "Pb", "Pb", "Pb", "O", "O", "O", "O", "O", "O", "O", "O", "O", "O", "O", "O", "O", "O", "O", "O", "O", "O", "O", "O", "O", "O", "O", "O", "O", "O", "O", "O", "O", "O", "O", "O", "O", "O", "O", "O", "O", "O", "O", "Ta", "Ta", "Ta", "Ta", "Ta", "Ta", "Ta", "Ta", "Ta", "Ta", "Nb", "Nb", "Nb", "K", "K", "K", "K", "K", "K", "K", "K", "K", "K", "K", "K", "K"], "cell": [[5.645, 0.0, 0.0], [0.0, 5.645, 0.0], [0.150664, 0.052431, 47.767052]], "positions": [[1.507419, 1.578869, 47.702686], [1.28448, 1.607422, 7.576832], [1.325649, 1.642724, 15.52791], [4.039352, 1.187155, 8.336149], [4.071667, 1.191505, 16.263259], [1.712872, 4.363482, 47.688061], [1.715028, 4.495499, 7.535157], [1.774248, 4.523887, 15.480138], [4.4699, 4.075232, 8.294474], [4.529593, 4.087404, 16.210075], [0.456443, 5.628166, 2.010448], [0.60014, 5.648662, 9.921951], [0.614554, 0.009046, 17.844722], [2.563284, 2.940674, 2.02906], [2.531556, 3.012699, 9.980823], [2.625566, 3.014596, 17.894089], [1.3162, 1.589612, 4.237507], [1.407435, 1.590161, 12.195858], [1.478526, 1.56272, 19.993081], [4.001442, 1.247351, 3.631137], [4.08871, 1.277855, 11.563981], [4.213121, 1.38037, 19.559552], [1.649374, 4.408827, 4.279243], [1.72036, 4.423626, 12.242978], [1.567676, 4.239483, 20.038284], [4.326387, 4.086002, 3.70381], [4.401634, 4.111321, 11.611101], [4.349177, 4.199926, 19.623321], [5.145129, 0.044642, 5.956737], [5.20893, 0.05282, 13.885008], [3.208063, 2.662751, 5.889795], [3.277514, 2.688782, 13.826135], [3.022243, 2.845461, 21.862621], [0.010584, -0.009424, -0.002742], [0.05469, 0.018827, 7.935653], [0.098753, 0.044309, 15.866496], [2.87719, 2.841327, 7.935653], [2.9411, 2.862501, 15.853551], [-0.002067, 0.015758, 3.979396], [0.082035, 0.028241, 11.903479], [0.126311, 0.034332, 19.838032], [2.862339, 2.840334, 3.972656], [2.904535, 2.850741, 11.903479], [2.931136, 2.831774, 19.778652], [2.829103, 5.464368, 2.004395], [2.945584, 5.450351, 9.983323], [2.976388, 5.492241, 17.918683], [5.617529, 2.753362, 2.009637], [5.642257, 2.745102, 9.965669], [5.728551, 2.810804, 17.932022], [2.796681, 0.232745, 5.872278], [2.863486, 0.25113, 13.823636], [0.115808, 2.934012, 5.902936], [0.166812, 2.956379, 13.84129], [0.361893, 2.912362, 21.729453], [1.528012, 1.469225, 23.792923], [1.561683, 1.463258, 31.801392], [1.569899, 1.463814, 39.777956], [4.362717, 1.451271, 23.903195], [4.38425, 1.463087, 31.801656], [4.390869, 1.466534, 39.787823], [4.099954, 1.314949, 0.31333], [1.521583, 4.259171, 23.774138], [1.56175, 4.285967, 31.801362], [1.570018, 4.287327, 39.776714], [4.359847, 4.285805, 23.889971], [4.384317, 4.285796, 31.801626], [4.390832, 4.28452, 39.786763], [4.290101, 4.135109, 0.263878], [0.188246, 0.041839, 25.82764], [0.150667, 0.051956, 33.797164], [0.167438, 0.052106, 41.776459], [2.935472, 2.873497, 25.832191], [2.972831, 2.874475, 33.795749], [2.95666, 2.878409, 41.776309], [1.581817, 1.455515, 27.831511], [1.560639, 1.462233, 35.793042], [1.55119, 1.471006, 43.800148], [4.409914, 1.458374, 27.807397], [4.385541, 1.462178, 35.792761], [4.370157, 1.47023, 43.72708], [1.582053, 4.287091, 27.834112], [1.56054, 4.287078, 35.793028], [1.550964, 4.285696, 43.806354], [4.409686, 4.283746, 27.810998], [4.385443, 4.287023, 35.792747], [4.366265, 4.289335, 43.734929], [0.011826, 0.050328, 21.890143], [0.153654, 0.050818, 29.811549], [0.150415, 0.0523, 37.788625], [0.048605, 0.061282, 45.72822], [2.983108, 2.872027, 29.814722], [2.97325, 2.874782, 37.79004], [3.100827, 2.859813, 45.799123], [0.176565, 0.059546, 23.850717], [0.1505, 0.052027, 31.801509], [0.153553, 0.054965, 39.790174], [3.044578, 2.873987, 23.807651], [2.973, 2.874527, 31.801509], [2.97429, 2.877669, 39.774877], [2.787122, 2.809553, -0.008481], [0.072725, 0.051149, 27.830056], [0.150541, 0.052128, 35.792895], [0.232668, 0.059579, 43.790182], [2.886503, 2.874282, 27.808054], [2.973041, 2.874628, 35.792895], [3.070725, 2.879929, 43.751257], [2.957656, 0.049188, 25.840105], [2.972958, 0.051972, 33.800396], [2.993151, 0.055465, 41.773289], [0.143545, 2.874425, 25.84214], [0.150484, 2.874493, 33.800313], [0.180648, 2.878509, 41.775098], [2.980744, 0.04776, 21.798503], [2.95633, 0.051499, 29.81365], [2.973124, 0.052285, 37.785393], [2.994659, 0.061867, 45.754264], [0.129594, 2.873585, 29.812827], [0.150598, 2.874763, 37.785476], [0.184405, 2.894672, 45.752713]]}}, "run_times": ["r²SCAN relaxation of a strained layer in the DFT code, 4 runs (20 atoms): 24 to 101 s each on 16 vCPUs (AMD EPYC, Intel Xeon).", "r²SCAN bands and permittivity of a strained layer in the DFT code, 2 runs (20 atoms): 68 to 100 s each on 16 vCPUs (AMD EPYC).", "r²SCAN, HSE06, dielectric-dependent hybrid and spin–orbit levels of a strained layer in the DFT code, 2 runs (20 atoms): 131 to 282 s each on 16 vCPUs (AMD EPYC, Intel Xeon).", "r²SCAN relaxation of the superlattice (120 atoms): 334 s on 16 vCPUs (AMD EPYC)."]}